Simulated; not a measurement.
{"formula": "CaB12H12", "space_group": "C2/c", "property": "band gap under pressure", "method": {"name": "r²SCAN, from cells of slightly less and more volume with the shape and atoms relaxed, at 0 K", "program": "dft", "known_error": "In our tests of r²SCAN on nine mostly stiff crystals without moments, the gap's dE/d ln V was on average 1.0 eV from the measured one and its dE/dP 7 meV per GPa, though a soft crystal's error per GPa can be many times that."}, "notes": ["The remaining notes are on the crystal's structure and ground state.", "The gap in r²SCAN is typically 20 to 30% too narrow, by our tests."], "caution": "Some of these results are doubtful; see the notes after them.", "structure": {"cell": {"a": 6.922, "b": 12.485, "c": 10.693, "beta": 89.4}, "sites": [["Ca", "4e", 0, 0.1703, 0.25], ["B", "8f", 0.0371, 0.163, 0.5934], ["B", "8f", 0.083, 0.0486, 0.6868], ["B", "8f", 0.0837, 0.2783, 0.6863], ["B", "8f", 0.1586, 0.0917, 0.8378], ["B", "8f", 0.1558, 0.2336, 0.8361], ["B", "8f", 0.2307, 0.1629, 0.7005], ["H", "8f", 0.0679, 0.1628, 0.4833], ["H", "8f", 0.148, 0.0309, 0.1388], ["H", "8f", 0.1448, 0.3599, 0.6427], ["H", "8f", 0.1055, 0.3378, 0.3375], ["H", "8f", 0.2347, 0.2155, 0.1012], ["H", "8f", 0.2297, 0.4575, 0.1013]], "relaxed_in": "r²SCAN", "starting_structure": "a measured one from the Crystallography Open Database"}, "values": {"gap_slope_with_pressure_meV_per_GPa": 115, "gap_slope_with_log_volume_eV": -2.47, "least_direct_gap_slope_with_log_volume_eV": -2.59, "hydrostatic_bulk_modulus_GPa": 21.4}, "ground_state": {"method": "r²SCAN", "program": "dft", "energy_above_hull_meV_per_atom": 0, "band_gap_eV": 5.53, "magnetic_order": "none"}, "notes_on_the_results": {"notes": ["With 2% less and more volume (steps of 0.02 in ln V), and the shape and atoms relaxed, the pressure changes by +0.46 and −0.39 GPa, which is a bulk modulus of 21.4 GPa. Each 1% of volume changes a by 0.19%, b by 0.23% and c by 0.58%, and the angles too.", "The r²SCAN gap changes by +49 meV when squeezed and by −50 meV when stretched, so dE/d ln V is −2.47 eV and dE/dP is 115.2 meV per GPa.", "The least direct gap changes by +52 meV when squeezed and by −52 meV when stretched, so its dE/d ln V is −2.59 eV and its dE/dP is 120.6 meV per GPa.", "In this method a strain lowers the structure's energy, so it is mechanically unstable, and these results are for it with its symmetry kept."]}, "run_times": {"this_property": ["r²SCAN relaxation in a fixed cell, 9 runs (50 atoms, 81 k-points): from 6 s (1 step) to 25 s (4 steps) on 16 vCPUs, summing to 2.4 min.", "r²SCAN single point with band energies, 3 runs (50 atoms, 24 k-points, bands at 36 k-points): 7 to 13 s each on 16 vCPUs, summing to 29 s.", "Together these used 47 vCPU-minutes."]}}